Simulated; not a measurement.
{"material": "amorphous SiO₂/largely crystalline HfO₂ with an oxide layer of 50% Sc and 50% V", "family": "dipole layers between amorphous silica and largely crystalline hafnia", "design": {"dopant": "Sc", "codopant": "V", "share": 50}, "added_cations_1e14_per_cm2": {"Sc": 3.63, "V": 3.63}, "method": "Learned potentials made this structure. NEP89 quenched the two films, and PET-MAD relaxed them, and then, with every mass set to 25 u, melted the middle of the stack at 5000 K, held it at 3200 K for 4.5 ps, cooled it to 1400 K in 9 ps and then to 100 K, and relaxed it. r²SCAN at 500 eV (PAW, Γ point, dipole correction) then relaxed it for up to 12 steps, towards 0.12 eV/Å. Atoms tagged 0 stayed where the potentials put them, and those tagged 2 moved as one body. The undoped stacks' and crystalline oxides' values were calculated beforehand in the DFT code, with the same PAW files. A threshold shift is the vacuum step of a blank, which is the same stack with a layer of HfO₂, less this stack's.", "check_against_measurements": "This method missed its check: for six elements, differences between mean shifts were 0.32 V off, where 0.25 was allowed and predicting no change gives 0.44. That supports a large change's direction, and not its size. The other quantities are unchecked. Measured with Sc alone, in other stacks: −0.05 V for a whole film of its oxide, with fixed charge taken out (Adachi et al., ECS Transactions 11(4), 157, 2007). No measured shift was compared for V.", "limits": "There is no silicon channel, gate metal or fixed charge, and the layer was put at the interface by hand. The potentials have no explicit long-range electrostatics. PET-MAD's energies favour large dipoles more than r²SCAN's do, so it probably exaggerates differences between layers. The slab's free faces can set its gap. The melt's height is fixed by an assumed volume for each oxide, which the added thickness mostly repeats.", "note": "This is one small glass. Its step scatters from glass to glass by 0.6 to 1.2 V, depending on the layer, so only the mean of many is a prediction. A state's shares are as the DFT code divides it among the atoms, and another division would give other shares.", "zero_of_the_shifts": "The blank only adds HfO₂ to HfO₂, which should shift nothing, yet its vacuum step lies 0.26 ± 0.05 V from that of the stack with no layer, for an unknown cause. So the zero of these shifts is unsure by about that much, and those from the blank were mostly more negative than the measured ones. This layer's mean shift is negative from the blank and positive from the stack with no layer, so the calculation doesn't show which way it moves a threshold.", "threshold_shift_of_all_cells_V": {"mean": -0.174, "standard_error": 0.071, "cells": 126, "mean_from_the_stack_with_no_layer": 0.092}, "r2SCAN": {"vacuum_step_hafnia_less_silica_eV": -2.56, "slab_gap_eV": 2.324, "highest_filled_state_shares": {"O": 0.95, "Si": 0.03, "Hf": 0.0, "Sc": 0.02, "V": 0.0}, "lowest_empty_state_shares": {"O": 0.25, "Si": 0.0, "Hf": 0.02, "Sc": 0.01, "V": 0.71}, "threshold_shift_V": 0.858, "largest_force_left_eV_per_angstrom": 0.109, "dopants": {"Sc": {"effective_coordination_number": 5.25, "oxygen_bond_angstrom": 2.1, "share_of_its_oxygens_on_Si": 0.43, "share_of_its_oxygens_on_Hf": 0.33}, "V": {"effective_coordination_number": 3.7, "oxygen_bond_angstrom": 1.702, "share_of_its_oxygens_on_Si": 0.27, "share_of_its_oxygens_on_Hf": 0.27}}, "Si_O_Si_bridges": 40, "oxygens_on_one_Si": 16, "O_O_bonds": 0}, "structure_from_the_learned_potentials": {"cell_angstrom": [10.5, 10.5, 29.0], "elements": "O O O O O Si Si Si Si O Si Si O O O O O O O O Si Si O O Si Si O O O O Si O O Si Si O O Si O O Si Si Si Si O Si O O O O O O Si Si O O O Si O O O O O Si O O O O O Si O O Hf O Hf Hf Hf Hf O O O O O O O O O O O Hf O O O O O O O O O O O O O O Hf Hf Hf O O O O O Hf Hf Hf O O O O O Hf Hf Hf Hf Hf Hf O Hf O Hf Hf O O O O O Hf Hf O O Hf O O O O O O Sc O O O V Sc O O O O Sc V V O O O Sc V O O O", "tags": "011010011110010011100101011000111100001111111011100001110000000000111001221111211121211221222121121212211212212121211212122122221122111121222112111111111111111111111111", "positions_angstrom": [[1.5, 6.109, 8.453], [5.582, 1.82, 13.617], [1.105, 6.807, 14.942], [9.453, 1.032, 5.126], [9.577, 9.042, 15.384], [4.208, 8.184, 6.132], [9.647, 2.476, 5.921], [4.556, 2.454, 14.751], [1.727, 8.834, 10.575], [3.146, 9.325, 9.874], [7.989, 4.912, 9.309], [3.072, 6.487, 8.32], [7.533, 4.379, 7.823], [8.582, 3.581, 10.031], [8.498, 3.562, 5.508], [2.8, 2.696, 7.446], [2.167, 1.638, 9.683], [0.11, 2.191, 11.222], [1.354, 4.223, 15.923], [9.347, 2.106, 7.484], [7.524, 4.675, 6.236], [9.08, 2.178, 10.644], [7.769, 8.031, 7.565], [0.901, 10.188, 10.944], [6.704, 9.218, 7.595], [0.078, 6.815, 8.796], [4.051, 3.787, 14.023], [3.265, 4.152, 5.361], [8.193, 6.123, 5.852], [9.105, 8.671, 5.325], [1.401, 1.212, 11.032], [4.415, 6.421, 13.947], [9.014, 0.879, 9.643], [5.882, 6.551, 14.742], [9.963, 10.041, 5.638], [0.976, 9.902, 5.118], [5.645, 8.907, 6.41], [2.952, 1.328, 8.31], [5.302, 10.387, 11.088], [5.636, 7.496, 11.52], [3.901, 5.065, 13.115], [5.249, 6.197, 10.663], [0.341, 6.701, 19.115], [2.897, 0.322, 13.52], [9.302, 5.936, 9.347], [2.338, 2.895, 5.889], [4.35, 10.314, 16.483], [3.944, 6.527, 9.716], [6.626, 5.548, 9.976], [3.351, 7.867, 7.485], [0.69, 3.065, 5.757], [9.98, 10.101, 7.26], [4.397, 5.188, 5.999], [4.665, 10.007, 9.672], [5.781, 9.074, 8.926], [4.635, 5.034, 11.694], [5.934, 4.643, 5.796], [2.359, 10.478, 5.733], [3.961, 5.355, 7.568], [3.424, 9.337, 5.312], [2.252, 0.192, 7.366], [2.692, 1.472, 5.139], [4.458, 0.77, 8.574], [8.807, 7.499, 6.458], [10.143, 7.243, 7.321], [4.354, 6.725, 5.384], [0.572, 8.049, 9.711], [3.319, 1.378, 14.686], [2.456, 1.264, 12.272], [9.003, 0.622, 8.041], [7.481, 0.161, 7.612], [2.049, 7.943, 11.865], [4.006, 5.016, 23.453], [5.156, 3.265, 23.878], [8.384, 8.387, 19.733], [5.414, 3.327, 18.156], [8.476, 4.753, 15.343], [0.586, 10.212, 18.603], [10.406, 3.275, 23.882], [4.249, 10.33, 20.046], [4.169, 6.725, 19.918], [4.145, 3.386, 19.87], [2.714, 3.273, 23.828], [9.982, 4.8, 14.048], [5.476, 5.016, 22.064], [1.62, 3.378, 20.1], [1.561, 6.878, 20.211], [5.475, 8.518, 22.061], [10.402, 10.274, 23.877], [5.824, 10.412, 18.149], [7.96, 10.272, 23.827], [8.002, 8.522, 21.87], [5.477, 1.52, 22.059], [7.212, 10.283, 16.63], [2.711, 10.27, 23.824], [9.442, 10.168, 19.893], [4.576, 1.501, 18.342], [2.755, 1.525, 21.869], [1.405, 10.011, 16.584], [2.753, 8.524, 21.865], [1.668, 10.335, 20.265], [5.153, 10.269, 23.874], [5.151, 6.767, 23.876], [9.241, 3.52, 16.804], [5.625, 6.658, 18.356], [1.341, 10.275, 22.351], [3.096, 1.587, 19.767], [8.004, 5.021, 21.872], [10.402, 6.771, 23.878], [8.607, 6.479, 16.114], [7.959, 6.775, 23.827], [4.213, 5.058, 18.034], [6.594, 3.269, 22.352], [8.31, 1.481, 19.721], [1.344, 3.275, 22.353], [4.657, 8.565, 18.155], [6.882, 6.719, 20.192], [8.006, 1.524, 21.871], [6.954, 10.268, 19.958], [7.963, 3.272, 23.829], [2.922, 5.02, 19.672], [4.004, 8.518, 23.45], [9.254, 8.522, 23.455], [8.014, 4.847, 19.805], [6.59, 6.768, 22.353], [9.257, 5.021, 23.456], [2.71, 6.774, 23.82], [4.009, 1.518, 23.453], [2.196, 8.756, 18.353], [0.336, 3.221, 18.082], [6.592, 10.27, 22.352], [0.225, 8.524, 22.065], [7.398, 10.388, 13.437], [9.416, 3.36, 19.552], [9.415, 6.396, 19.862], [6.887, 3.197, 20.259], [9.258, 1.524, 23.456], [3.357, 8.602, 19.925], [0.227, 1.527, 22.065], [2.755, 5.018, 21.867], [1.339, 6.772, 22.349], [2.295, 5.383, 13.166], [7.923, 2.426, 14.687], [0.225, 5.023, 22.063], [9.715, 1.27, 18.058], [5.201, 2.854, 16.168], [7.273, 8.161, 18.127], [5.764, 9.139, 12.56], [8.033, 2.001, 11.882], [6.704, 5.186, 14.467], [6.834, 4.918, 18.187], [7.273, 1.528, 13.368], [8.369, 1.494, 16.471], [5.764, 6.829, 16.338], [0.941, 5.346, 18.399], [3.906, 9.555, 13.363], [6.594, 7.937, 14.264], [7.713, 8.271, 16.025], [0.324, 10.124, 15.214], [1.086, 5.18, 14.582], [7.094, 1.83, 18.127], [1.541, 9.9, 13.915], [10.274, 8.162, 18.558], [2.563, 7.73, 13.679], [3.241, 9.154, 16.859], [3.227, 8.05, 15.688], [10.152, 1.118, 15.31], [1.672, 1.6, 18.283]]}, "structure_after_r2SCAN": {"cell_angstrom": [10.5, 10.5, 29.0], "elements": "O O O O O Si Si Si Si O Si Si O O O O O O O O Si Si O O Si Si O O O O Si O O Si Si O O Si O O Si Si Si Si O Si O O O O O O Si Si O O O Si O O O O O Si O O O O O Si O O Hf O Hf Hf Hf Hf O O O O O O O O O O O Hf O O O O O O O O O O O O O O Hf Hf Hf O O O O O Hf Hf Hf O O O O O Hf Hf Hf Hf Hf Hf O Hf O Hf Hf O O O O O Hf Hf O O Hf O O O O O O Sc O O O V Sc O O O O Sc V V O O O Sc V O O O", "tags": "011010011110010011100101011000111100001111111011100001110000000000111001221111211121211221222121121212211212212121211212122122221122111121222112111111111111111111111111", "positions_angstrom": [[1.5, 6.109, 8.453], [5.527, 1.903, 13.534], [1.055, 6.861, 14.882], [9.453, 1.032, 5.126], [9.554, 9.087, 15.352], [4.208, 8.184, 6.132], [9.647, 2.476, 5.921], [4.507, 2.485, 14.696], [1.717, 8.853, 10.551], [3.144, 9.337, 9.874], [7.988, 4.918, 9.302], [3.072, 6.487, 8.32], [7.533, 4.379, 7.823], [8.577, 3.589, 10.033], [8.498, 3.562, 5.508], [2.8, 2.696, 7.446], [2.164, 1.649, 9.676], [0.102, 2.207, 11.216], [1.296, 4.28, 15.885], [9.347, 2.106, 7.484], [7.524, 4.675, 6.236], [9.079, 2.186, 10.627], [7.769, 8.031, 7.565], [0.894, 10.204, 10.932], [6.704, 9.218, 7.595], [0.078, 6.816, 8.79], [3.961, 3.829, 14.026], [3.265, 4.152, 5.361], [8.193, 6.123, 5.852], [9.105, 8.671, 5.325], [1.391, 1.228, 11.015], [4.391, 6.449, 13.926], [9.017, 0.88, 9.644], [5.857, 6.572, 14.714], [9.963, 10.041, 5.638], [0.976, 9.902, 5.118], [5.645, 8.907, 6.41], [2.952, 1.328, 8.31], [5.295, 10.39, 11.087], [5.626, 7.492, 11.512], [3.861, 5.1, 13.095], [5.245, 6.194, 10.652], [0.3, 6.718, 19.068], [2.886, 0.333, 13.488], [9.3, 5.94, 9.347], [2.338, 2.895, 5.889], [4.342, 10.31, 16.445], [3.941, 6.531, 9.716], [6.627, 5.548, 9.981], [3.351, 7.867, 7.485], [0.69, 3.065, 5.757], [9.98, 10.101, 7.26], [4.397, 5.188, 5.999], [4.663, 10.009, 9.663], [5.781, 9.073, 8.929], [4.622, 5.042, 11.693], [5.934, 4.643, 5.796], [2.359, 10.478, 5.733], [3.961, 5.355, 7.568], [3.424, 9.337, 5.312], [2.252, 0.192, 7.366], [2.692, 1.472, 5.139], [4.458, 0.77, 8.574], [8.807, 7.499, 6.458], [10.143, 7.243, 7.321], [4.354, 6.725, 5.384], [0.567, 8.067, 9.687], [3.3, 1.38, 14.665], [2.448, 1.286, 12.256], [9.003, 0.622, 8.041], [7.481, 0.161, 7.612], [2.016, 7.961, 11.847], [3.979, 5.034, 23.41], [5.129, 3.283, 23.835], [8.35, 8.406, 19.688], [5.37, 3.352, 18.089], [8.442, 4.779, 15.318], [0.551, 10.233, 18.565], [10.379, 3.293, 23.839], [4.216, 10.362, 20.028], [4.133, 6.737, 19.884], [4.115, 3.418, 19.819], [2.687, 3.291, 23.786], [9.932, 4.839, 14.006], [5.449, 5.034, 22.021], [1.599, 3.394, 20.075], [1.518, 6.902, 20.164], [5.448, 8.536, 22.019], [10.375, 10.292, 23.834], [5.786, 10.442, 18.098], [7.933, 10.29, 23.784], [7.975, 8.54, 21.827], [5.45, 1.538, 22.016], [7.198, 10.294, 16.614], [2.684, 10.288, 23.782], [9.413, 10.188, 19.849], [4.534, 1.527, 18.306], [2.728, 1.543, 21.827], [1.388, 10.043, 16.539], [2.726, 8.542, 21.822], [1.635, 10.35, 20.224], [5.126, 10.287, 23.832], [5.124, 6.785, 23.834], [9.197, 3.53, 16.765], [5.591, 6.682, 18.318], [1.314, 10.293, 22.309], [3.061, 1.616, 19.728], [7.977, 5.039, 21.829], [10.375, 6.789, 23.835], [8.595, 6.49, 16.106], [7.932, 6.793, 23.785], [4.17, 5.084, 17.98], [6.568, 3.287, 22.309], [8.271, 1.503, 19.669], [1.317, 3.293, 22.311], [4.633, 8.592, 18.138], [6.848, 6.734, 20.153], [7.979, 1.542, 21.828], [6.926, 10.285, 19.91], [7.936, 3.29, 23.786], [2.893, 5.045, 19.624], [3.977, 8.536, 23.407], [9.227, 8.54, 23.412], [7.979, 4.862, 19.761], [6.563, 6.786, 22.31], [9.23, 5.039, 23.413], [2.683, 6.792, 23.778], [3.982, 1.536, 23.41], [2.167, 8.783, 18.316], [0.293, 3.239, 18.024], [6.565, 10.288, 22.309], [0.198, 8.542, 22.022], [7.336, 10.44, 13.485], [9.376, 3.384, 19.494], [9.378, 6.412, 19.82], [6.865, 3.215, 20.223], [9.231, 1.542, 23.414], [3.333, 8.632, 19.886], [0.2, 1.545, 22.023], [2.728, 5.036, 21.825], [1.312, 6.79, 22.306], [2.255, 5.431, 13.137], [7.87, 2.46, 14.655], [0.198, 5.041, 22.02], [9.673, 1.289, 18.017], [5.167, 2.856, 16.114], [7.254, 8.161, 18.087], [5.757, 9.138, 12.536], [8.03, 1.985, 11.865], [6.67, 5.202, 14.45], [6.8, 4.932, 18.142], [7.22, 1.571, 13.334], [8.342, 1.505, 16.422], [5.728, 6.856, 16.304], [0.892, 5.356, 18.364], [3.89, 9.564, 13.35], [6.593, 7.945, 14.239], [7.707, 8.288, 15.99], [0.305, 10.16, 15.167], [1.034, 5.228, 14.535], [7.058, 1.858, 18.076], [1.522, 9.917, 13.882], [10.24, 8.182, 18.517], [2.543, 7.757, 13.648], [3.191, 9.183, 16.821], [3.192, 8.04, 15.692], [10.148, 1.161, 15.28], [1.635, 1.622, 18.247]]}, "run_times": ["melt and quench of 2 cells with the learned potential PET-MAD, 64 runs (168 atoms): 1,994 to 5,073 s each on 4 vCPUs (AMD EPYC, Intel Xeon).", "r²SCAN relaxation, 128 runs (168 atoms): 128 to 999 s each on 16 vCPUs (AMD EPYC, Intel Xeon).", "HSE06 single point, 4 runs (168 atoms): 721 to 1,553 s each on 16 vCPUs (AMD EPYC, Intel Xeon)."]}